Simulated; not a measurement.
{"subject": "Diffusion of Mo along the coincidence interface of Rh(111) with Ta-terminated WC-type TaN(0001)", "series": ["Solutes and the host's own atoms diffusing along the coincidence interface of Rh(111) with Ta-terminated WC-type TaN(0001), in which the moving element changes", "Diffusion of Mo along interfaces of Rh (fcc), in which the liner or cap changes"], "method": "Plane-wave PAW r²SCAN, at a cutoff of 510 eV, with no spin–orbit coupling, zero-point energy, tunnelling or entropy. The periodic cell has 187 sites and one defect, 10.7 Å from its images. Its size is fixed, as are the atoms at its second interface, 13.3 Å away through the Rh and 10.9 Å on the other side. The perfect crystal's cell has 108 sites, and meshes that are about as dense. A learned potential proposed the defect's forms and the hops between them, some of several atoms at once, from 4.5 Å into the Rh, where heights are negative, to 1.0 Å beyond the interface. The guest wasn't tried on the sites of the TaN or inside that, where it may lie lower. An optimiser of ours then relaxed on r²SCAN's forces the forms that might be lowest, and the forms and saddles of the lowest routes, aiming at 0.03 eV/Å, on 4 k-points and with a Gaussian smearing of 0.25 eV. Those runs had no spin. Hops in which atoms pass from site to site in a ring round the cell were left out. Each relaxed hop was traced from end to end, in steps that move no atom by more than about 1 Å, so a short one may have no points but its ends and its top. No frequencies were calculated. Each energy is a single point on 25 k-points, with a search for lower electronic states, extrapolated from a smearing of 0.15 eV. There the program solves a few k-points and interpolates to the rest, and the search's trials take a coarser mesh. The other methods are such single points on r²SCAN's deciding structures, on 25 k-points, scaled to their own volume of Rh: PBEsol (480 eV, lengths × 0.9943) and RPBE (480 eV, lengths × 1.0142). Lengths, charges and moments are r²SCAN's. A route is a chain of hops that carries Mo on without end, at least partly along the named direction, and its migration barrier is its highest point over that defect's lowest form. A guest and its vacancy or extra atom travel together, within about half the cell's width, so routes on which they part are left out. Each activation energy counts from the lowest state in its own cell, so where the interface binds the mover it can have a higher one than the crystal and still carry more. An activation energy adds the cost of forming that defect from the lowest state of Mo in the same cell, with the host's atoms taken from or given to the perfect crystal.", "known_errors": "In random cases without a gap, a second search, twice as hard and on another potential, changed the easiest direction's value by 0.03 eV on average (2% of the mean value), and by over 0.1 eV in 4 of 32, and the other direction's by 0.02 eV on average (1% of the mean value), and by over 0.1 eV in 3 of 32. In tests, mostly of metals' grain boundaries, a new search in a cell of about twice the area changed the easiest direction's value by 0.15 eV on average (8% of the mean value), and by over 0.1 eV in 7 of 12, and the other direction's by 0.13 eV on average (6% of the mean value), and by over 0.1 eV in 3 of 11. One ordered boundary or interface at 0 K isn't a real one, which is more disordered and has many routes.", "lab_check": "This sort missed its lab check, of activation energies along wires' interfaces. Differences between liners or caps were off by 0.39 eV, or 128% of their measured size. Real liners and caps are often amorphous, and ours are crystals.", "clean_interface": {"method": "r²SCAN", "surface_cells_of_wire_and_partner": [16, 13], "angle_between_their_shortest_lattice_vectors_deg": 13.9, "wire_strain_percent": 0, "partner_principal_strains_percent": [1.5, 1.5], "wire_thickness_A": 13.3, "partner_thickness_A": 10.9, "wire_atoms_in_a_full_layer": 16, "wire_atoms_added_at_the_interface": 0, "wires_outer_layers": [{"atoms": 16, "spacing_from_the_partners_first_layer_A": 2.23}], "pairs_across_the_interface": {"Rh-N": {"shortest_A": 3.6}, "Rh-Ta": {"shortest_A": 2.46, "within_3.74_A": {"pairs_per_nm2": 54.0, "mean_A": 2.97}}}, "work_of_separation_J_m2": 5.8, "work_of_parting_one_layer_within_the_wire_J_m2": 3.48, "found_by": "learned potentials' searches over translations and the number of the wire's atoms, with the lowest forms relaxed in r²SCAN. The orientation and termination were chosen, and the interface was kept sharp."}, "in_the_perfect_crystal": [{"defect": "Mo on a site", "searched": {"PET-MAD": {"starts": 5, "forms": 1}, "r²SCAN": {"forms": 1}}, "forms": [{"form": "A", "Mo": {"neighbours_A": {"Rh": [2.67, 2.67, 2.67, 2.67, 2.67, 2.67, 2.67, 2.67, 2.67, 2.67, 2.67, 2.67]}, "next_atom_beyond_those_A": 3.8, "Voronoi_volume_A3": 13.5, "from_the_nearest_Rh_site_A": 0.0, "Bader_charge_e": 1.08}, "over_the_lowest_form_eV": {"r²SCAN": 0.0}}], "lowest_form_over_the_lowest_state_of_Mo_here_eV": {"r²SCAN": 0.0, "PBEsol": 0.0, "RPBE": 0.0}}, {"defect": "Mo in place of Rh, with one Rh vacancy", "searched": {"PET-MAD": {"starts": 20, "forms": 6, "paths": 12}, "r²SCAN": {"forms": 3, "paths": 2}}, "forms": [{"form": "A", "Mo": {"neighbours_A": {"Rh": [2.65, 2.65, 2.65, 2.65, 2.67, 2.67, 2.68, 2.69, 2.69, 2.69, 2.69, 2.72]}, "next_atom_beyond_those_A": 3.77, "Voronoi_volume_A3": 13.5, "from_the_nearest_Rh_site_A": 0.04, "Bader_charge_e": 1.09}, "emptiest_Rh_site_before_it_was_emptied": {"neighbours_A": {"Rh": [2.69, 2.69, 2.69, 2.69, 2.69, 2.69, 2.69, 2.69, 2.69, 2.69, 2.69, 2.69]}, "next_atom_beyond_those_A": 3.8, "Voronoi_volume_A3": 13.7}, "nearest_atom_to_that_site_now_A": 2.64, "Mo_to_that_A": 5.33, "over_the_lowest_form_eV": {"r²SCAN": 0.0}}, {"form": "B", "Mo": {"neighbours_A": {"Rh": [2.67, 2.67, 2.67, 2.67, 2.67, 2.67, 2.67, 2.67, 2.67, 2.67, 2.67, 2.68]}, "next_atom_beyond_those_A": 3.8, "Voronoi_volume_A3": 13.5, "from_the_nearest_Rh_site_A": 0.0, "Bader_charge_e": 1.09}, "emptiest_Rh_site_before_it_was_emptied": {"neighbours_A": {"Rh": [2.69, 2.69, 2.69, 2.69, 2.69, 2.69, 2.69, 2.69, 2.69, 2.69, 2.69, 2.69]}, "next_atom_beyond_those_A": 3.8, "Voronoi_volume_A3": 13.7}, "nearest_atom_to_that_site_now_A": 2.63, "Mo_to_that_A": 7.11, "over_the_lowest_form_eV": {"r²SCAN": 0.04}}, {"form": "C", "Mo": {"neighbours_A": {"Rh": [2.62, 2.62, 2.62, 2.62, 2.67, 2.67, 2.68, 2.7, 2.7, 2.7, 2.7]}, "next_atom_beyond_those_A": 3.74, "Voronoi_volume_A3": 14.3, "from_the_nearest_Rh_site_A": 0.05, "Bader_charge_e": 1.08}, "emptiest_Rh_site_before_it_was_emptied": {"neighbours_A": {"Rh": [2.69, 2.69, 2.69, 2.69, 2.69, 2.69, 2.69, 2.69, 2.69, 2.69, 2.69, 2.69]}, "next_atom_beyond_those_A": 3.8, "Voronoi_volume_A3": 13.7}, "nearest_atom_to_that_site_now_A": 2.63, "Mo_to_that_A": 2.64, "over_the_lowest_form_eV": {"r²SCAN": 0.15}}], "lowest_form_over_the_lowest_state_of_Mo_here_eV": {"r²SCAN": 1.73, "PBEsol": 1.97, "RPBE": 1.63}, "main_hops": [{"hop": 1, "between_forms": ["C", "C"], "atoms_that_move_A": [["Mo", 2.59]], "Mo_at_the_top": {"neighbours_A": {"Rh": [2.42, 2.42, 2.42, 2.43, 2.91, 2.91, 2.93, 2.93]}, "next_atom_beyond_those_A": 3.53, "Voronoi_volume_A3": 16.9, "Bader_charge_e": 1.09}, "top_over_its_two_ends_eV": {"r²SCAN": [2.05, 2.05]}, "top_over_the_lowest_form_eV": {"r²SCAN": 2.2}}], "lowest_route_in_any_direction": {"hops_in_a_repeat": 4, "repeat_A": 2.69, "highest_hop": 1, "migration_barrier_eV": {"r²SCAN": 2.2, "PBEsol": 2.26, "RPBE": 2.06}}}, {"defect": "Mo as an interstitial, or on a site beside an interstitial Rh atom", "not_calculated": "The learned potential put this defect's forms, and any routes that it found, over 1 eV above another's."}], "at_the_interface": [{"defect": "Mo on a site", "searched": {"PET-MAD": {"starts": 28, "forms": 12}, "r²SCAN": {"forms": 5}}, "forms": [{"form": "A", "Mo": {"height_A": -3.37, "neighbours_A": {"Rh": [2.65, 2.65, 2.65, 2.66, 2.66, 2.66, 2.67, 2.67, 2.67, 2.75, 2.75, 2.76]}, "next_atom_beyond_those_A": 3.81, "Voronoi_volume_A3": 13.6, "from_the_nearest_Rh_site_A": 0.01, "Bader_charge_e": 1.05}, "over_the_lowest_form_eV": {"r²SCAN": 0.0}}, {"form": "B", "Mo": {"height_A": -3.37, "neighbours_A": {"Rh": [2.63, 2.64, 2.65, 2.65, 2.65, 2.66, 2.68, 2.69, 2.7, 2.71, 2.73, 2.83]}, "next_atom_beyond_those_A": 3.74, "Voronoi_volume_A3": 13.7, "from_the_nearest_Rh_site_A": 0.01, "Bader_charge_e": 1.04}, "over_the_lowest_form_eV": {"r²SCAN": 0.03}}, {"form": "C", "Mo": {"height_A": -3.34, "neighbours_A": {"Rh": [2.62, 2.65, 2.66, 2.67, 2.67, 2.67, 2.68, 2.68, 2.72, 2.73, 2.76, 2.83]}, "next_atom_beyond_those_A": 3.77, "Voronoi_volume_A3": 13.8, "from_the_nearest_Rh_site_A": 0.01, "Bader_charge_e": 1.04}, "over_the_lowest_form_eV": {"r²SCAN": 0.06}}], "lowest_form_over_the_lowest_state_of_Mo_here_eV": {"r²SCAN": 0.0, "PBEsol": 0.0, "RPBE": 0.0}}, {"defect": "Mo in place of Rh, with one Rh vacancy", "searched": {"PET-MAD": {"starts": 292, "forms": 297, "paths": 716}, "r²SCAN": {"forms": 47, "paths": 15, "further_tops_looked_at": 13}}, "forms": [{"form": "A", "Mo": {"height_A": -3.39, "neighbours_A": {"Rh": [2.61, 2.62, 2.64, 2.65, 2.65, 2.67, 2.7, 2.71, 2.71, 2.73, 2.79, 2.85]}, "next_atom_beyond_those_A": 3.76, "Voronoi_volume_A3": 13.8, "from_the_nearest_Rh_site_A": 0.02, "Bader_charge_e": 1.07}, "emptiest_Rh_site_before_it_was_emptied": {"height_A": -3.44, "neighbours_A": {"Rh": [2.63, 2.63, 2.66, 2.67, 2.68, 2.68, 2.69, 2.7, 2.71, 2.71, 2.73, 2.76]}, "next_atom_beyond_those_A": 3.74, "Voronoi_volume_A3": 13.7}, "nearest_atom_to_that_site_now_A": 2.49, "Mo_to_that_A": 5.35, "over_the_lowest_form_eV": {"r²SCAN": 0.0}}, {"form": "B", "Mo": {"height_A": -3.35, "neighbours_A": {"Rh": [2.6, 2.63, 2.64, 2.66, 2.66, 2.66, 2.67, 2.7, 2.7, 2.72, 2.77]}, "next_atom_beyond_those_A": 3.69, "Voronoi_volume_A3": 14.6, "from_the_nearest_Rh_site_A": 0.09, "Bader_charge_e": 1.05}, "emptiest_Rh_site_before_it_was_emptied": {"height_A": -1.27, "neighbours_A": {"Ta": [2.46], "Rh": [2.62, 2.63, 2.64, 2.66, 2.66, 2.68, 2.7, 2.71, 2.72]}, "next_atom_beyond_those_A": 3.44, "Voronoi_volume_A3": 14.2}, "nearest_atom_to_that_site_now_A": 2.29, "Mo_to_that_A": 2.61, "over_the_lowest_form_eV": {"r²SCAN": 0.06}}, {"form": "C", "Mo": {"height_A": -3.37, "neighbours_A": {"Rh": [2.62, 2.65, 2.65, 2.65, 2.66, 2.66, 2.68, 2.68, 2.72, 2.75, 2.75, 2.82]}, "next_atom_beyond_those_A": 3.77, "Voronoi_volume_A3": 13.7, "from_the_nearest_Rh_site_A": 0.09, "Bader_charge_e": 1.04}, "emptiest_Rh_site_before_it_was_emptied": {"height_A": -1.27, "neighbours_A": {"Ta": [2.46], "Rh": [2.62, 2.63, 2.64, 2.66, 2.66, 2.68, 2.7, 2.71, 2.72]}, "next_atom_beyond_those_A": 3.44, "Voronoi_volume_A3": 14.2}, "nearest_atom_to_that_site_now_A": 2.29, "Mo_to_that_A": 5.87, "over_the_lowest_form_eV": {"r²SCAN": 0.12}}, {"form": "D", "Mo": {"height_A": -1.26, "neighbours_A": {"Rh": [2.54, 2.61, 2.61, 2.63, 2.65, 2.67, 2.7, 2.77], "Ta": [2.63]}, "next_atom_beyond_those_A": 3.12, "Voronoi_volume_A3": 15.3, "from_the_nearest_Rh_site_A": 0.22, "Bader_charge_e": 0.73}, "emptiest_Rh_site_before_it_was_emptied": {"height_A": -1.27, "neighbours_A": {"Ta": [2.46], "Rh": [2.62, 2.63, 2.64, 2.66, 2.66, 2.68, 2.7, 2.71, 2.72]}, "next_atom_beyond_those_A": 3.44, "Voronoi_volume_A3": 14.2}, "nearest_atom_to_that_site_now_A": 2.29, "Mo_to_that_A": 2.44, "over_the_lowest_form_eV": {"r²SCAN": 0.79}}, {"form": "E", "Mo": {"height_A": -1.35, "neighbours_A": {"Rh": [2.52, 2.56, 2.63, 2.64, 2.64, 2.68, 2.68, 2.7, 2.76], "Ta": [2.62]}, "next_atom_beyond_those_A": 3.43, "Voronoi_volume_A3": 14.3, "from_the_nearest_Rh_site_A": 0.11, "Bader_charge_e": 0.8}, "emptiest_Rh_site_before_it_was_emptied": {"height_A": -1.08, "neighbours_A": {"Rh": [2.58, 2.66, 2.66, 2.69, 2.75, 2.75, 2.76, 2.79, 2.88], "Ta": [2.67, 2.69, 3.06]}, "next_atom_beyond_those_A": 3.8, "Voronoi_volume_A3": 14.4}, "nearest_atom_to_that_site_now_A": 2.44, "Mo_to_that_A": 5.23, "over_the_lowest_form_eV": {"r²SCAN": 1.49}}, {"form": "F", "Mo": {"height_A": -1.29, "neighbours_A": {"Rh": [2.51, 2.55, 2.55, 2.62, 2.62, 2.63, 2.69, 2.75], "Ta": [2.67]}, "next_atom_beyond_those_A": 3.15, "Voronoi_volume_A3": 14.5, "from_the_nearest_Rh_site_A": 0.17, "Bader_charge_e": 0.72}, "emptiest_Rh_site_before_it_was_emptied": {"height_A": -1.07, "neighbours_A": {"Ta": [2.56, 2.81, 3.15], "Rh": [2.58, 2.63, 2.72, 2.72, 2.73, 2.73, 2.75, 2.8, 2.82]}, "next_atom_beyond_those_A": 3.65, "Voronoi_volume_A3": 14.5}, "nearest_atom_to_that_site_now_A": 2.37, "Mo_to_that_A": 2.84, "over_the_lowest_form_eV": {"r²SCAN": 1.61}}, {"form": "G", "Mo": {"height_A": -1.29, "neighbours_A": {"Rh": [2.52, 2.53, 2.56, 2.61, 2.61, 2.68, 2.73, 2.79], "Ta": [2.67]}, "next_atom_beyond_those_A": 3.2, "Voronoi_volume_A3": 15.0, "from_the_nearest_Rh_site_A": 0.21, "Bader_charge_e": 0.74}, "emptiest_Rh_site_before_it_was_emptied": {"height_A": -1.08, "neighbours_A": {"Rh": [2.58, 2.66, 2.66, 2.69, 2.75, 2.75, 2.76, 2.79, 2.88], "Ta": [2.67, 2.69, 3.06]}, "next_atom_beyond_those_A": 3.8, "Voronoi_volume_A3": 14.4}, "nearest_atom_to_that_site_now_A": 2.27, "Mo_to_that_A": 2.66, "over_the_lowest_form_eV": {"r²SCAN": 1.63}}], "lowest_form_over_the_lowest_state_of_Mo_here_eV": {"r²SCAN": 1.31, "PBEsol": 1.46, "RPBE": 1.26}, "main_hops": [{"hop": 1, "between_forms": ["E", "D"], "atoms_that_move_A": [["Rh", 2.44], ["Mo", 2.37]], "Mo_at_the_top": {"height_A": -1.24, "neighbours_A": {"Rh": [2.45, 2.49, 2.52, 2.76, 2.91, 2.92], "Ta": [2.66, 2.94]}, "next_atom_beyond_those_A": 3.15, "Voronoi_volume_A3": 16.6, "Bader_charge_e": 0.57}, "top_over_its_two_ends_eV": {"r²SCAN": [0.68, 1.37]}, "top_over_the_lowest_form_eV": {"r²SCAN": 2.17}}, {"hop": 2, "between_forms": ["one that isn't listed", "one that isn't listed"], "atoms_that_move_A": [["Rh", 2.65], ["Rh", 2.59]], "Rh_at_the_top": {"height_A": -0.99, "neighbours_A": {"Ta": [2.54, 2.7, 3.14], "Rh": [2.64, 2.66, 2.69, 2.7, 2.74, 2.87, 3.01, 3.16]}, "next_atom_beyond_those_A": 3.26, "Voronoi_volume_A3": 15.7, "Bader_charge_e": -0.46}, "top_over_the_lowest_form_eV": {"r²SCAN": 2.21}}, {"hop": 3, "between_forms": ["G", "F"], "atoms_that_move_A": [["Rh", 2.06]], "Rh_at_the_top": {"height_A": -0.97, "neighbours_A": {"Ta": [2.58, 2.65], "Rh": [2.6, 2.61], "Mo": [2.67]}, "next_atom_beyond_those_A": 2.99, "Voronoi_volume_A3": 17.6, "Bader_charge_e": -0.6}, "top_over_its_two_ends_eV": {"r²SCAN": [0.63, 0.65]}, "top_over_the_lowest_form_eV": {"r²SCAN": 2.26}}], "lowest_route_along_[-101]": {"highest_hop": 3, "migration_barrier_eV": {"r²SCAN": 2.26, "PBEsol": 2.44, "RPBE": 2.07}}, "lowest_route_along_[1-21]": {"highest_hop": 3, "migration_barrier_eV": {"r²SCAN": 2.26, "PBEsol": 2.44, "RPBE": 2.07}}}, {"defect": "Mo as an interstitial, or on a site beside an interstitial Rh atom", "not_calculated": "The learned potential put this defect's forms, and any routes that it found, over 1 eV above another's."}], "result": {"in the perfect crystal": {"carried_in_r²SCAN_by": "Mo in place of Rh, with one Rh vacancy", "activation_energy_eV": {"r²SCAN": 3.93, "PBEsol": 4.23, "RPBE": 3.69}}, "along [-101]": {"carried_in_r²SCAN_by": "Mo in place of Rh, with one Rh vacancy", "activation_energy_eV": {"r²SCAN": 3.57, "PBEsol": 3.89, "RPBE": 3.32}}, "along [1-21]": {"carried_in_r²SCAN_by": "Mo in place of Rh, with one Rh vacancy", "activation_energy_eV": {"r²SCAN": 3.57, "PBEsol": 3.89, "RPBE": 3.32}}, "segregation_energy_eV_negative_if_bound": {"r²SCAN": 0.19, "PBEsol": 0.15, "RPBE": 0.17}, "easiest_top_over_the_lowest_state_in_the_perfect_crystal_eV": {"r²SCAN": 3.76, "PBEsol": 4.05, "RPBE": 3.49}, "easiest_direction_less_the_perfect_crystal_eV": {"r²SCAN": -0.36, "PBEsol": -0.34, "RPBE": -0.36}, "agreement": "The methods agree on the sign. In r²SCAN, PBEsol and RPBE the activation energy is lower along the interface. They span 0.02 eV, or 6% of the largest.", "with_the_segregation_energy_counted": {"about": "That difference plus the segregation energy is the change in the activation energy of the flux of Mo, while it's dilute and in equilibrium with the perfect crystal. A strongly bound one soon fills its sites, and then gains less.", "easiest_direction_less_the_perfect_crystal_eV": {"r²SCAN": -0.17, "PBEsol": -0.18, "RPBE": -0.2}, "agreement": "The methods agree on the sign. In r²SCAN, PBEsol and RPBE that flux has a lower activation energy along the interface. They span 0.03 eV, or 15% of the largest."}, "log10_rates": {"about": "The common logarithm of (kT/h) exp(−E/kT), per second, with that activation energy as E. The prefactor is assumed, and entropies and correlation are left out, so it may be off by a few powers of ten.", "at_100_C": {"easiest direction": {"r²SCAN": -35.3, "PBEsol": -39.6, "RPBE": -31.9, "spread": 7.7}, "perfect crystal": {"r²SCAN": -40.2, "PBEsol": -44.2, "RPBE": -36.9, "spread": 7.3}}, "at_400_C": {"easiest direction": {"r²SCAN": -13.6, "PBEsol": -16.0, "RPBE": -11.7, "spread": 4.3}, "perfect crystal": {"r²SCAN": -16.3, "PBEsol": -18.5, "RPBE": -14.5, "spread": 4.0}}}}, "structures": {"of": "Mo in place of Rh, with one Rh vacancy, at the interface, relaxed in r²SCAN", "cell_A": [[10.7495, 0.0, 0.0], [-5.3747, 9.3093, 0.0], [-5.3747, 3.1031, 24.1894]], "interface_at_z_A": 12.09, "symbols": "N N N N N N N N N N N N N Ta Ta Ta Ta Ta Ta Ta Ta Ta Ta Ta Ta Ta Rh Rh Rh Rh Rh Rh Rh Rh Rh Rh Rh Rh Rh Rh Rh Rh Ta Ta Ta Ta Ta Ta Ta Ta Ta Ta Ta Ta Ta N N N N N N N N N N N N N Ta Ta Ta Ta Ta Ta Ta Ta Ta Ta Ta Ta Ta N N N N N N N N N N N N N Ta Ta Ta Ta Ta Ta Ta Ta Ta Ta Ta Ta Ta Rh Rh Rh Rh Rh Rh Rh Rh Rh Rh Rh Rh Rh Rh Rh Rh Rh Rh Rh Rh Rh Rh Rh Rh Rh Rh Rh Rh Rh Rh Rh Rh Rh Rh Rh Rh Rh Rh Rh Rh Rh Rh Rh Rh Rh Rh Rh Rh Rh Rh Rh Rh Rh Rh Rh Rh Rh Rh Rh Rh Rh Rh Rh Rh Rh Rh Rh Rh Rh Rh Rh Rh Rh Rh Rh Rh Rh Rh Mo", "lowest_form_A": [[-4.19, 4.28, 20.4], [-6.25, 6.43, 20.37], [3.67, 3.55, 20.37], [2.47, 8.57, 20.37], [1.62, 5.72, 20.35], [0.8, 2.88, 20.37], [0.4, 10.71, 20.4], [-0.43, 7.85, 20.37], [-1.28, 5.03, 20.37], [-7.46, 11.48, 20.4], [-2.5, 10.01, 20.39], [-3.35, 7.15, 20.39], [-5.4, 9.31, 20.39], [-2.53, 3.9, 21.87], [-4.65, 5.93, 21.86], [5.28, 3.03, 21.87], [-6.62, 8.07, 21.86], [3.23, 5.2, 21.83], [-2.97, 11.68, 21.86], [-8.63, 10.22, 21.87], [1.27, 7.37, 21.83], [0.37, 4.59, 21.83], [-5.81, 11.04, 21.86], [-0.8, 9.49, 21.86], [-1.66, 6.72, 21.86], [-3.75, 8.82, 21.84], [0.38, 0.38, 0.05], [-6.38, 5.85, 24.04], [-7.96, 8.1, 24.03], [-3.88, 7.31, 0.05], [3.0, 0.16, 0.05], [-3.61, 5.72, 24.09], [-5.05, 8.05, 24.04], [-6.5, 10.25, 24.09], [0.36, 3.27, 24.04], [-1.03, 5.54, 24.03], [-2.44, 8.08, 24.04], [-3.77, 10.33, 24.04], [3.1, 3.51, 24.03], [1.62, 5.72, 23.97], [0.14, 8.04, 24.04], [-1.14, 10.49, 24.09], [-2.53, 3.87, 13.13], [-4.64, 5.91, 13.2], [5.27, 3.04, 13.2], [-6.62, 8.06, 13.21], [3.24, 5.2, 13.24], [2.41, 2.36, 13.21], [2.1, 10.21, 13.18], [1.27, 7.36, 13.24], [0.37, 4.57, 13.24], [-0.44, 1.7, 13.2], [-0.82, 9.48, 13.21], [-1.68, 6.7, 13.2], [-3.75, 8.81, 13.21], [-4.18, 4.27, 14.65], [4.5, 6.42, 14.7], [3.67, 3.55, 14.7], [2.47, 8.57, 14.69], [1.62, 5.71, 14.72], [0.8, 2.86, 14.69], [0.39, 10.7, 14.66], [-0.43, 7.84, 14.7], [-1.28, 5.01, 14.68], [-2.09, 2.15, 14.64], [-2.51, 10.0, 14.67], [-3.35, 7.14, 14.66], [-5.4, 9.3, 14.67], [-2.52, 3.8, 16.07], [-4.59, 5.94, 16.09], [5.34, 3.08, 16.09], [-6.64, 8.1, 16.09], [3.27, 5.23, 16.11], [2.45, 2.36, 16.09], [2.04, 10.25, 16.08], [1.21, 7.38, 16.1], [0.38, 4.52, 16.1], [-5.82, 10.97, 16.09], [-0.85, 9.52, 16.09], [-1.69, 6.66, 16.09], [-3.75, 8.81, 16.09], [-4.17, 4.28, 17.53], [-6.23, 6.43, 17.53], [3.69, 3.55, 17.53], [2.46, 8.59, 17.53], [1.62, 5.71, 17.53], [0.79, 2.85, 17.53], [0.39, 10.72, 17.53], [-0.45, 7.86, 17.53], [-1.28, 5.0, 17.53], [-7.48, 11.45, 17.52], [-2.51, 10.01, 17.53], [-3.34, 7.14, 17.53], [-5.4, 9.3, 17.53], [-2.52, 3.81, 18.97], [-4.59, 5.95, 18.97], [5.34, 3.08, 18.98], [-6.64, 8.11, 18.97], [3.28, 5.23, 18.96], [-2.92, 11.68, 18.97], [-8.7, 10.26, 18.97], [1.22, 7.39, 18.96], [0.38, 4.53, 18.96], [-5.82, 10.98, 18.97], [-0.85, 9.53, 18.97], [-1.69, 6.67, 18.97], [-3.75, 8.82, 18.97], [-3.75, 8.83, 2.24], [0.29, 1.9, 2.18], [-1.1, 4.2, 2.13], [-2.46, 6.49, 2.16], [-1.01, 8.8, 2.18], [3.01, 1.8, 2.18], [1.64, 4.17, 2.13], [0.28, 6.5, 2.12], [1.67, 8.85, 2.14], [5.69, 1.82, 2.14], [4.31, 4.13, 2.15], [2.97, 6.52, 2.14], [4.33, 8.88, 2.17], [8.35, 1.88, 2.14], [6.97, 4.16, 2.13], [5.6, 6.48, 2.18], [-2.4, 8.04, 4.35], [1.63, 1.09, 4.38], [0.28, 3.43, 4.32], [-1.06, 5.74, 4.34], [0.3, 8.05, 4.35], [4.33, 1.06, 4.36], [2.96, 3.4, 4.35], [1.63, 5.73, 4.33], [2.97, 8.06, 4.36], [7.02, 1.08, 4.34], [5.66, 3.4, 4.31], [4.29, 5.73, 4.35], [-5.1, 8.06, 4.39], [-1.06, 1.1, 4.36], [-2.4, 3.42, 4.33], [-3.77, 5.73, 4.35], [-1.04, 7.31, 6.55], [-2.4, 9.64, 6.56], [1.62, 2.64, 6.58], [0.3, 4.96, 6.54], [1.63, 7.29, 6.56], [0.3, 9.63, 6.53], [4.29, 2.64, 6.54], [2.96, 4.97, 6.56], [4.31, 7.27, 6.56], [2.97, 9.64, 6.58], [7.01, 2.64, 6.52], [5.66, 4.95, 6.52], [-3.73, 7.29, 6.54], [-5.12, 9.62, 6.56], [-1.08, 2.64, 6.55], [-2.38, 4.97, 6.52], [0.29, 6.53, 8.77], [-1.08, 8.91, 8.75], [1.64, 4.16, 8.77], [2.98, 6.52, 8.77], [1.6, 8.84, 8.72], [5.64, 1.9, 8.67], [4.32, 4.2, 8.72], [-5.04, 6.51, 8.74], [4.34, 8.79, 8.73], [6.96, 1.11, 10.76], [-3.7, 4.21, 8.64], [-2.37, 6.55, 8.72], [-3.74, 8.87, 8.74], [0.22, 1.82, 8.74], [-1.02, 4.19, 8.69], [1.63, 5.73, 11.11], [0.19, 8.05, 11.04], [-1.07, 10.52, 10.97], [3.06, 3.53, 11.02], [4.35, 5.83, 11.02], [2.82, 8.08, 11.02], [5.76, 3.48, 10.84], [-3.6, 5.71, 10.95], [-5.05, 8.03, 11.03], [-6.54, 10.3, 10.93], [-2.36, 3.22, 10.69], [-1.0, 5.59, 11.02], [-2.39, 8.11, 11.02], [-3.78, 10.37, 11.01], [0.33, 3.32, 11.01], [2.93, 1.88, 8.7]], "top_of_the_easiest_route_A": [[-4.19, 4.28, 20.4], [-6.25, 6.43, 20.37], [3.67, 3.55, 20.37], [2.47, 8.57, 20.37], [1.62, 5.72, 20.35], [0.8, 2.88, 20.37], [0.4, 10.71, 20.4], [-0.43, 7.85, 20.37], [-1.28, 5.03, 20.37], [-7.46, 11.48, 20.4], [-2.5, 10.01, 20.39], [-3.35, 7.15, 20.39], [-5.4, 9.31, 20.39], [-2.53, 3.9, 21.87], [-4.65, 5.93, 21.86], [5.28, 3.03, 21.87], [-6.62, 8.07, 21.86], [3.23, 5.2, 21.83], [-2.97, 11.68, 21.86], [-8.63, 10.22, 21.87], [1.27, 7.37, 21.83], [0.37, 4.59, 21.83], [-5.81, 11.04, 21.86], [-0.8, 9.49, 21.86], [-1.66, 6.72, 21.86], [-3.75, 8.82, 21.84], [0.38, 0.38, 0.05], [-6.38, 5.85, 24.04], [-7.96, 8.1, 24.03], [-3.88, 7.31, 0.05], [3.0, 0.16, 0.05], [-3.61, 5.72, 24.09], [-5.05, 8.05, 24.04], [-6.5, 10.25, 24.09], [0.36, 3.27, 24.04], [-1.03, 5.54, 24.03], [-2.44, 8.08, 24.04], [-3.77, 10.33, 24.04], [3.1, 3.51, 24.03], [1.62, 5.72, 23.97], [0.14, 8.04, 24.04], [-1.14, 10.49, 24.09], [-2.61, 3.82, 13.2], [-4.7, 5.88, 13.18], [5.26, 2.99, 13.23], [-6.69, 8.06, 13.13], [3.21, 5.18, 13.24], [2.37, 2.36, 13.23], [2.02, 10.16, 13.21], [1.1, 7.35, 13.17], [0.34, 4.53, 13.26], [-0.48, 1.7, 13.2], [-0.93, 9.47, 13.26], [-1.79, 6.64, 13.23], [-3.79, 8.79, 13.21], [-4.24, 4.25, 14.68], [4.47, 6.42, 14.67], [3.64, 3.53, 14.7], [2.41, 8.54, 14.66], [1.58, 5.71, 14.7], [0.76, 2.85, 14.71], [0.35, 10.68, 14.69], [-0.5, 7.84, 14.7], [-1.33, 4.99, 14.7], [-2.14, 2.12, 14.66], [-2.55, 10.0, 14.71], [-3.4, 7.12, 14.68], [-5.44, 9.29, 14.65], [-2.55, 3.79, 16.09], [-4.62, 5.94, 16.08], [5.31, 3.06, 16.1], [-6.68, 8.09, 16.07], [3.24, 5.22, 16.1], [2.42, 2.36, 16.11], [2.01, 10.23, 16.09], [1.18, 7.37, 16.08], [0.34, 4.51, 16.11], [-5.85, 10.96, 16.09], [-0.89, 9.52, 16.11], [-1.73, 6.65, 16.1], [-3.79, 8.8, 16.09], [-4.19, 4.27, 17.53], [-6.26, 6.42, 17.52], [3.67, 3.55, 17.54], [2.43, 8.57, 17.52], [1.6, 5.71, 17.53], [0.77, 2.84, 17.54], [0.37, 10.71, 17.54], [-0.47, 7.85, 17.53], [-1.31, 4.99, 17.54], [-7.5, 11.44, 17.53], [-2.53, 10.0, 17.54], [-3.37, 7.14, 17.53], [-5.43, 9.29, 17.53], [-2.53, 3.81, 18.98], [-4.6, 5.95, 18.97], [5.33, 3.08, 18.98], [-6.66, 8.1, 18.96], [3.26, 5.23, 18.96], [-2.94, 11.67, 18.97], [-8.72, 10.25, 18.98], [1.2, 7.38, 18.96], [0.37, 4.52, 18.96], [-5.83, 10.97, 18.97], [-0.86, 9.52, 18.98], [-1.7, 6.67, 18.97], [-3.76, 8.81, 18.97], [-3.71, 8.84, 2.25], [0.34, 1.92, 2.18], [-1.05, 4.22, 2.14], [-2.42, 6.51, 2.17], [-0.98, 8.81, 2.17], [3.04, 1.82, 2.17], [1.68, 4.19, 2.12], [0.32, 6.51, 2.12], [1.71, 8.86, 2.13], [5.73, 1.84, 2.13], [4.35, 4.14, 2.14], [3.0, 6.52, 2.13], [4.37, 8.89, 2.17], [8.4, 1.9, 2.13], [7.01, 4.18, 2.14], [5.64, 6.49, 2.19], [-2.33, 8.07, 4.37], [1.69, 1.11, 4.38], [0.35, 3.46, 4.34], [-0.99, 5.76, 4.34], [0.37, 8.07, 4.33], [4.39, 1.09, 4.33], [3.02, 3.43, 4.34], [1.69, 5.76, 4.33], [3.04, 8.07, 4.34], [7.09, 1.1, 4.32], [5.72, 3.42, 4.33], [4.35, 5.74, 4.36], [-5.04, 8.07, 4.38], [-0.98, 1.11, 4.36], [-2.33, 3.45, 4.32], [-3.7, 5.75, 4.36], [-0.94, 7.32, 6.51], [-2.32, 9.66, 6.52], [1.69, 2.68, 6.53], [0.39, 5.0, 6.57], [1.7, 7.32, 6.56], [0.37, 9.66, 6.49], [4.38, 2.69, 6.5], [3.05, 5.0, 6.58], [4.39, 7.29, 6.56], [3.06, 9.62, 6.51], [7.12, 2.68, 6.47], [5.76, 4.98, 6.54], [-3.65, 7.3, 6.54], [-5.01, 9.63, 6.55], [-0.96, 2.66, 6.52], [-2.29, 5.0, 6.53], [0.37, 6.61, 8.84], [-0.97, 8.96, 8.7], [3.06, 1.92, 8.72], [1.73, 4.2, 8.78], [3.02, 6.58, 8.78], [1.71, 8.93, 8.7], [5.74, 1.97, 8.61], [4.45, 4.29, 8.76], [-4.93, 6.54, 8.76], [4.44, 8.82, 8.72], [8.47, 1.85, 8.66], [-3.56, 4.24, 8.72], [-2.24, 6.62, 8.68], [-3.65, 8.86, 8.72], [0.38, 1.83, 8.78], [-0.92, 4.22, 8.72], [1.76, 5.65, 11.08], [-0.97, 8.02, 11.13], [3.32, 3.55, 11.08], [4.34, 6.06, 11.05], [2.43, 8.15, 11.13], [1.62, 10.61, 10.79], [5.98, 3.94, 11.07], [-3.23, 5.99, 10.99], [-4.82, 8.07, 11.04], [-6.5, 10.14, 10.99], [-2.11, 3.28, 10.85], [-0.74, 5.43, 11.1], [-3.31, 10.21, 11.03], [0.65, 3.11, 11.14], [-0.83, 10.66, 10.76]]}, "run_times": ["search for forms and paths on the learned potential PET-MAD, 17 runs (107 to 187 atoms): 2 to 2,682 s each on 8 vCPUs (AMD EPYC, Intel Xeon).", "search for forms and paths on the learned potential PET-MAD, 2 runs (186 to 188 atoms): 7,107 to 12,238 s each on 16 vCPUs (AMD EPYC).", "force constants on the learned potential PET-MAD, from which DFT's optimiser starts, 22 runs (186 to 187 atoms): 61 to 387 s each on 8 vCPUs (AMD EPYC, Intel Xeon).", "r²SCAN relaxations of forms, paths and saddles in the DFT code, 24 runs (186 to 187 atoms): 20 to 225 s each on one H100.", "r²SCAN single point, with a search for lower electronic states, in the DFT code, 19 runs (107 to 187 atoms): 37 to 125 s each on one H100.", "PBEsol stresses of the perfect crystal, for its lattice, in the DFT code (1 atoms): 6 s on 16 vCPUs (AMD EPYC).", "PBEsol single point, with a search for lower electronic states, in the DFT code, 10 runs (107 to 187 atoms): 22 to 53 s each on one H100.", "RPBE stresses of the perfect crystal, for its lattice, in the DFT code (1 atoms): 5 s on 16 vCPUs (AMD EPYC).", "RPBE single point, with a search for lower electronic states, in the DFT code, 10 runs (107 to 187 atoms): 24 to 58 s each on one H100.", "r²SCAN single point, with a search for lower electronic states, in the DFT code (187 atoms): 94 s on one H200.", "PBEsol single point, with a search for lower electronic states, in the DFT code, 2 runs (108 to 187 atoms): 21 to 45 s each on one H200.", "RPBE single point, with a search for lower electronic states, in the DFT code, 2 runs (108 to 187 atoms): 22 to 50 s each on one H200.", "r²SCAN relaxations of forms, paths and saddles in the DFT code, 6 runs (107 to 108 atoms): 284 to 749 s each on 8 vCPUs (AMD EPYC 9755)."]}